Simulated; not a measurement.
{"series": "exchange with a surface group, as the face changes (reaction: H₂(g) + CH₃* → H* + CH₄(g); crystal: GaN; cover of the other sites: none; other atom's group: H; at a surface Ga atom)", "what_changes": "the face", "about": "These values are gathered from the members' own records, and the series may have further members that aren't given here. A pair of members is compared in the methods that have both. The methods disagree on it if two put it in opposite orders, each by more than any stated margin, and it's otherwise too close to tell if one is within that margin. Signs are counted likewise. A percentage is null where the mean size is within the margin. Agreement between methods doesn't show that they're right.", "quantities": [{"quantity": "the barrier from the lowest earlier minimum on the surface to the saddle, in eV", "methods_and_checks": ["Plane-wave PAW DFT on slabs in the DFT code, with no zero-point terms. A learned potential proposed the structures, r²SCAN+rVV10 converged them, and any other method is a single point on those. This sort of step hasn't been checked against measurements. Where 17 of our saddles' energies from the gas were set against experiments, mostly for small molecules on silicon and metals, r²SCAN+rVV10 was off by 0.38 eV on average (70% of their mean size), and too low in 16. On the same structures the error was 0.30 eV (55%) in rev-vdW-DF2, 0.28 eV (51%) in RPBE. RPBE has no dispersion term, so can put a state that dispersion binds, as it does a large adsorbed molecule, far too high. The methods' agreement is therefore also counted without it."], "members": [{"member": "(10-10)", "r²SCAN+rVV10": 1.09, "HSE06-D3(BJ)": 1.16, "rev-vdW-DF2": 1.13, "RPBE": 1.21, "ωB97M-V": 1.38}, {"member": "(11-20)", "note": "Its own record lists a doubt. In its lowest product the fragment is on a neighbouring Ga atom, and the group's own site is bare, so the reaction energy includes any difference between those sites.", "r²SCAN+rVV10": 1.18, "HSE06-D3(BJ)": 1.26, "rev-vdW-DF2": 1.17, "RPBE": 1.31, "ωB97M-V": 1.49}], "agreement": {"margin": 0.03, "all methods but RPBE": {"on_each_member's_sign": {"agree": 2, "disagree": 0}, "on_each_pair's_order": {"agree": 1, "disagree": 0}}, "all methods": {"on_each_member's_sign": {"agree": 2, "disagree": 0}, "on_each_pair's_order": {"agree": 1, "disagree": 0}}, "HSE06-D3(BJ) against r²SCAN+rVV10": {"on_each_member's_sign": {"agree": 2, "disagree": 0}, "on_each_pair's_order": {"agree": 1, "disagree": 0}, "mean_difference": 0.075, "mean_absolute_difference_as_percent_of_the_mean_size": 6.6, "mean_absolute_difference_in_changes_between_members_as_percent_of_their_mean_size": 11.1}, "rev-vdW-DF2 against r²SCAN+rVV10": {"on_each_member's_sign": {"agree": 2, "disagree": 0}, "on_each_pair's_order": {"agree": 1, "disagree": 0}, "mean_difference": 0.015, "mean_absolute_difference_as_percent_of_the_mean_size": 2.2, "mean_absolute_difference_in_changes_between_members_as_percent_of_their_mean_size": 55.6}, "ωB97M-V against r²SCAN+rVV10": {"on_each_member's_sign": {"agree": 2, "disagree": 0}, "on_each_pair's_order": {"agree": 1, "disagree": 0}, "mean_difference": 0.3, "mean_absolute_difference_as_percent_of_the_mean_size": 26.4, "mean_absolute_difference_in_changes_between_members_as_percent_of_their_mean_size": 22.2}, "RPBE against r²SCAN+rVV10": {"on_each_member's_sign": {"agree": 2, "disagree": 0}, "on_each_pair's_order": {"agree": 1, "disagree": 0}, "mean_difference": 0.125, "mean_absolute_difference_as_percent_of_the_mean_size": 11.0, "mean_absolute_difference_in_changes_between_members_as_percent_of_their_mean_size": 11.1}}}, {"quantity": "the largest rise on the whole way from the reactants to the products, any desorption included, in eV", "methods_and_checks": ["Plane-wave PAW DFT on slabs in the DFT code, with no zero-point terms. A learned potential proposed the structures, r²SCAN+rVV10 converged them, and any other method is a single point on those. This sort of step hasn't been checked against measurements. Where 17 of our saddles' energies from the gas were set against experiments, mostly for small molecules on silicon and metals, r²SCAN+rVV10 was off by 0.38 eV on average (70% of their mean size), and too low in 16. On the same structures the error was 0.30 eV (55%) in rev-vdW-DF2, 0.28 eV (51%) in RPBE. RPBE has no dispersion term, so can put a state that dispersion binds, as it does a large adsorbed molecule, far too high. The methods' agreement is therefore also counted without it."], "members": [{"member": "(10-10)", "r²SCAN+rVV10": 1.09, "HSE06-D3(BJ)": 1.16, "rev-vdW-DF2": 1.13, "RPBE": 1.27, "ωB97M-V": 1.38}, {"member": "(11-20)", "note": "Its own record lists a doubt. In its lowest product the fragment is on a neighbouring Ga atom, and the group's own site is bare, so the reaction energy includes any difference between those sites.", "r²SCAN+rVV10": 1.18, "HSE06-D3(BJ)": 1.26, "rev-vdW-DF2": 1.17, "RPBE": 1.42, "ωB97M-V": 1.49}], "agreement": {"margin": 0.03, "all methods but RPBE": {"on_each_member's_sign": {"agree": 2, "disagree": 0}, "on_each_pair's_order": {"agree": 1, "disagree": 0}}, "all methods": {"on_each_member's_sign": {"agree": 2, "disagree": 0}, "on_each_pair's_order": {"agree": 1, "disagree": 0}}, "HSE06-D3(BJ) against r²SCAN+rVV10": {"on_each_member's_sign": {"agree": 2, "disagree": 0}, "on_each_pair's_order": {"agree": 1, "disagree": 0}, "mean_difference": 0.075, "mean_absolute_difference_as_percent_of_the_mean_size": 6.6, "mean_absolute_difference_in_changes_between_members_as_percent_of_their_mean_size": 11.1}, "rev-vdW-DF2 against r²SCAN+rVV10": {"on_each_member's_sign": {"agree": 2, "disagree": 0}, "on_each_pair's_order": {"agree": 1, "disagree": 0}, "mean_difference": 0.015, "mean_absolute_difference_as_percent_of_the_mean_size": 2.2, "mean_absolute_difference_in_changes_between_members_as_percent_of_their_mean_size": 55.6}, "ωB97M-V against r²SCAN+rVV10": {"on_each_member's_sign": {"agree": 2, "disagree": 0}, "on_each_pair's_order": {"agree": 1, "disagree": 0}, "mean_difference": 0.3, "mean_absolute_difference_as_percent_of_the_mean_size": 26.4, "mean_absolute_difference_in_changes_between_members_as_percent_of_their_mean_size": 22.2}, "RPBE against r²SCAN+rVV10": {"on_each_member's_sign": {"agree": 2, "disagree": 0}, "on_each_pair's_order": {"agree": 1, "disagree": 0}, "mean_difference": 0.21, "mean_absolute_difference_as_percent_of_the_mean_size": 18.5, "mean_absolute_difference_in_changes_between_members_as_percent_of_their_mean_size": 66.7}}}, {"quantity": "the saddle's energy from the gas, in eV", "methods_and_checks": ["Plane-wave PAW DFT on slabs in the DFT code, with no zero-point terms. A learned potential proposed the structures, r²SCAN+rVV10 converged them, and any other method is a single point on those. This sort of step hasn't been checked against measurements. Where 17 of our saddles' energies from the gas were set against experiments, mostly for small molecules on silicon and metals, r²SCAN+rVV10 was off by 0.38 eV on average (70% of their mean size), and too low in 16. On the same structures the error was 0.30 eV (55%) in rev-vdW-DF2, 0.28 eV (51%) in RPBE. RPBE has no dispersion term, so can put a state that dispersion binds, as it does a large adsorbed molecule, far too high. The methods' agreement is therefore also counted without it."], "members": [{"member": "(10-10)", "r²SCAN+rVV10": 0.93, "HSE06-D3(BJ)": 0.98, "rev-vdW-DF2": 1.02, "RPBE": 1.27, "ωB97M-V": 1.19}, {"member": "(11-20)", "note": "Its own record lists a doubt. In its lowest product the fragment is on a neighbouring Ga atom, and the group's own site is bare, so the reaction energy includes any difference between those sites.", "r²SCAN+rVV10": 1.04, "HSE06-D3(BJ)": 1.11, "rev-vdW-DF2": 1.1, "RPBE": 1.42, "ωB97M-V": 1.33}], "agreement": {"margin": 0.03, "all methods but RPBE": {"on_each_member's_sign": {"agree": 2, "disagree": 0}, "on_each_pair's_order": {"agree": 1, "disagree": 0}}, "all methods": {"on_each_member's_sign": {"agree": 2, "disagree": 0}, "on_each_pair's_order": {"agree": 1, "disagree": 0}}, "HSE06-D3(BJ) against r²SCAN+rVV10": {"on_each_member's_sign": {"agree": 2, "disagree": 0}, "on_each_pair's_order": {"agree": 1, "disagree": 0}, "mean_difference": 0.06, "mean_absolute_difference_as_percent_of_the_mean_size": 6.1, "mean_absolute_difference_in_changes_between_members_as_percent_of_their_mean_size": 18.2}, "rev-vdW-DF2 against r²SCAN+rVV10": {"on_each_member's_sign": {"agree": 2, "disagree": 0}, "on_each_pair's_order": {"agree": 1, "disagree": 0}, "mean_difference": 0.075, "mean_absolute_difference_as_percent_of_the_mean_size": 7.6, "mean_absolute_difference_in_changes_between_members_as_percent_of_their_mean_size": 27.3}, "ωB97M-V against r²SCAN+rVV10": {"on_each_member's_sign": {"agree": 2, "disagree": 0}, "on_each_pair's_order": {"agree": 1, "disagree": 0}, "mean_difference": 0.275, "mean_absolute_difference_as_percent_of_the_mean_size": 27.9, "mean_absolute_difference_in_changes_between_members_as_percent_of_their_mean_size": 27.3}, "RPBE against r²SCAN+rVV10": {"on_each_member's_sign": {"agree": 2, "disagree": 0}, "on_each_pair's_order": {"agree": 1, "disagree": 0}, "mean_difference": 0.36, "mean_absolute_difference_as_percent_of_the_mean_size": 36.5, "mean_absolute_difference_in_changes_between_members_as_percent_of_their_mean_size": 36.4}}}, {"quantity": "the adsorption energy, in eV", "methods_and_checks": ["Plane-wave PAW DFT on slabs in the DFT code, with no zero-point terms. A learned potential proposed the structures, r²SCAN+rVV10 converged them, and any other method is a single point on those. This sort of step hasn't been checked against measurements. Where 17 of our saddles' energies from the gas were set against experiments, mostly for small molecules on silicon and metals, r²SCAN+rVV10 was off by 0.38 eV on average (70% of their mean size), and too low in 16. On the same structures the error was 0.30 eV (55%) in rev-vdW-DF2, 0.28 eV (51%) in RPBE. RPBE has no dispersion term, so can put a state that dispersion binds, as it does a large adsorbed molecule, far too high. The methods' agreement is therefore also counted without it."], "members": [{"member": "(10-10)", "r²SCAN+rVV10": -0.16, "HSE06-D3(BJ)": -0.18, "rev-vdW-DF2": -0.11, "RPBE": 0.06, "ωB97M-V": -0.18}, {"member": "(11-20)", "note": "Its own record lists a doubt. In its lowest product the fragment is on a neighbouring Ga atom, and the group's own site is bare, so the reaction energy includes any difference between those sites.", "r²SCAN+rVV10": -0.14, "HSE06-D3(BJ)": -0.16, "rev-vdW-DF2": -0.07, "RPBE": 0.11, "ωB97M-V": -0.16}], "agreement": {"margin": 0.03, "all methods but RPBE": {"on_each_member's_sign": {"agree": 2, "disagree": 0}, "on_each_pair's_order": {"agree": 0, "disagree": 0, "too_close_to_tell": 1}}, "all methods": {"on_each_member's_sign": {"agree": 0, "disagree": 2}, "on_each_pair's_order": {"agree": 0, "disagree": 0, "too_close_to_tell": 1}}, "HSE06-D3(BJ) against r²SCAN+rVV10": {"on_each_member's_sign": {"agree": 2, "disagree": 0}, "on_each_pair's_order": {"agree": 0, "disagree": 0, "too_close_to_tell": 1}, "mean_difference": -0.02, "mean_absolute_difference_as_percent_of_the_mean_size": 13.3, "mean_absolute_difference_in_changes_between_members_as_percent_of_their_mean_size": null}, "rev-vdW-DF2 against r²SCAN+rVV10": {"on_each_member's_sign": {"agree": 2, "disagree": 0}, "on_each_pair's_order": {"agree": 0, "disagree": 0, "too_close_to_tell": 1}, "mean_difference": 0.06, "mean_absolute_difference_as_percent_of_the_mean_size": 40.0, "mean_absolute_difference_in_changes_between_members_as_percent_of_their_mean_size": null}, "ωB97M-V against r²SCAN+rVV10": {"on_each_member's_sign": {"agree": 2, "disagree": 0}, "on_each_pair's_order": {"agree": 0, "disagree": 0, "too_close_to_tell": 1}, "mean_difference": -0.02, "mean_absolute_difference_as_percent_of_the_mean_size": 13.3, "mean_absolute_difference_in_changes_between_members_as_percent_of_their_mean_size": null}, "RPBE against r²SCAN+rVV10": {"on_each_member's_sign": {"agree": 0, "disagree": 2}, "on_each_pair's_order": {"agree": 0, "disagree": 0, "too_close_to_tell": 1}, "mean_difference": 0.235, "mean_absolute_difference_as_percent_of_the_mean_size": 156.7, "mean_absolute_difference_in_changes_between_members_as_percent_of_their_mean_size": null}}}, {"quantity": "the reaction energy, in eV", "methods_and_checks": ["Plane-wave PAW DFT on slabs in the DFT code, with no zero-point terms. A learned potential proposed the structures, r²SCAN+rVV10 converged them, and any other method is a single point on those. This sort of step hasn't been checked against measurements. Where 17 of our saddles' energies from the gas were set against experiments, mostly for small molecules on silicon and metals, r²SCAN+rVV10 was off by 0.38 eV on average (70% of their mean size), and too low in 16. On the same structures the error was 0.30 eV (55%) in rev-vdW-DF2, 0.28 eV (51%) in RPBE. RPBE has no dispersion term, so can put a state that dispersion binds, as it does a large adsorbed molecule, far too high. The methods' agreement is therefore also counted without it."], "members": [{"member": "(10-10)", "r²SCAN+rVV10": -0.28, "HSE06-D3(BJ)": -0.28, "rev-vdW-DF2": -0.25, "RPBE": -0.47, "ωB97M-V": -0.28}, {"member": "(11-20)", "note": "Its own record lists a doubt. In its lowest product the fragment is on a neighbouring Ga atom, and the group's own site is bare, so the reaction energy includes any difference between those sites.", "r²SCAN+rVV10": -0.45, "HSE06-D3(BJ)": -0.44, "rev-vdW-DF2": -0.42, "RPBE": -0.64, "ωB97M-V": -0.45}], "agreement": {"margin": 0.03, "all methods but RPBE": {"on_each_member's_sign": {"agree": 2, "disagree": 0}, "on_each_pair's_order": {"agree": 1, "disagree": 0}}, "all methods": {"on_each_member's_sign": {"agree": 2, "disagree": 0}, "on_each_pair's_order": {"agree": 1, "disagree": 0}}, "HSE06-D3(BJ) against r²SCAN+rVV10": {"on_each_member's_sign": {"agree": 2, "disagree": 0}, "on_each_pair's_order": {"agree": 1, "disagree": 0}, "mean_difference": 0.005, "mean_absolute_difference_as_percent_of_the_mean_size": 1.4, "mean_absolute_difference_in_changes_between_members_as_percent_of_their_mean_size": 5.9}, "rev-vdW-DF2 against r²SCAN+rVV10": {"on_each_member's_sign": {"agree": 2, "disagree": 0}, "on_each_pair's_order": {"agree": 1, "disagree": 0}, "mean_difference": 0.03, "mean_absolute_difference_as_percent_of_the_mean_size": 8.2, "mean_absolute_difference_in_changes_between_members_as_percent_of_their_mean_size": 0.0}, "ωB97M-V against r²SCAN+rVV10": {"on_each_member's_sign": {"agree": 2, "disagree": 0}, "on_each_pair's_order": {"agree": 1, "disagree": 0}, "mean_difference": 0.0, "mean_absolute_difference_as_percent_of_the_mean_size": 0.0, "mean_absolute_difference_in_changes_between_members_as_percent_of_their_mean_size": 0.0}, "RPBE against r²SCAN+rVV10": {"on_each_member's_sign": {"agree": 2, "disagree": 0}, "on_each_pair's_order": {"agree": 1, "disagree": 0}, "mean_difference": -0.19, "mean_absolute_difference_as_percent_of_the_mean_size": 52.1, "mean_absolute_difference_in_changes_between_members_as_percent_of_their_mean_size": 0.0}}}]}